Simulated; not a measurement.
{"formula": "Li3Cr2PaSe6", "space_group": "C2/m", "property": "relaxed structure and formation energy", "method": {"name": "r²SCAN", "program": "dft", "known_error": "On compounds of Pa to Cm in our tests, with or without rVV10, it missed over 50 measured formation enthalpies by 0.07 to 0.08 eV per atom and 147 volumes by 2.2% on average. Its competing phases and elements may have used any of our builds. Put on one zero, their energies agreed within 0.13 meV per atom in nine of ten, but about one magnetic run in fifty ended in another state."}, "notes": ["A learned potential took the relaxation's first steps, and DFT finished it. No distortion of lower symmetry was looked for, except any that an order of spins or orbitals brings, so the crystal may be unstable against one.", "The values with spin–orbit coupling rest on a further run, with no atom moved and the spins started along c. All the others leave it out. With Pa to Cm we haven't tested the coupling's effect on the formation energy against measurement, and it can differ much between functionals and between programs.", "The hull is built from a list of measured and predicted phases of these elements, in the same method. Most of those were relaxed by a learned potential and then loosely by DFT, which in a few left the potential's cell as it was.", "In our tests the cohesive energies of 22 transition metals missed by 0.4 eV per atom on average, and a compound carries its elements' errors in proportion.", "In our tests the cohesive energies of Th to Cm missed by up to 1 eV per atom.", "The states at the Fermi level are averaged over about 0.1 eV.", "A label such as Li1 counts that element's sites, in the structure's order.", "Our list of phases has no other structure of this formula, so none was compared.", "Few compounds of Pa have been made, so a missing competing phase is likelier than usual.", "A partly filled 5f shell has several states in r²SCAN, and a calculation can end in one that is up to 0.1 eV per atom above the lowest, with another gap and another ranking of the magnetic orders.", "The moments on protactinium are the spins alone, without the orbital moment, which opposes the spin and is usually as large or larger. The real moments on protactinium, and their order, may be quite different, or they may vanish.", "Protactinium has no stable isotope, so this crystal is radioactive.", "Without a U, r²SCAN can turn an insulating sulfide or selenide with moments into a metal, as r²SCAN did GaV₄S₈ in our tests, though most such metals had no gap in HSE06 either.", "r²SCAN can give a metal moments that are too large, or that the real one lacks, and can choose the wrong order.", "r²SCAN puts the magnetic metals Cr, Fe and Co too low in energy beside many of their compounds, so this crystal's energy above the hull may be too high."], "caution": "Some of these results are doubtful; see the notes after them.", "structure": {"cell": {"a": 6.653, "b": 11.529, "c": 6.798, "beta": 108.93}, "sites": [["Li", "2a", 0, 0, 0], ["Li", "4g", 0, 0.3336, 0], ["Cr", "4h", 0, 0.1668, 0.5], ["Pa", "2d", 0, 0.5, 0.5], ["Se", "4i", 0.2305, 0, 0.7411], ["Se", "8j", 0.2449, 0.1748, 0.2599]], "relaxed_in": "r²SCAN", "before_relaxation": {"source": "a calculated one from the Alexandria database", "space_group": "C2/m", "cell": {"a": 6.638, "b": 11.496, "c": 6.827, "beta": 108.84}, "sites": [["Li", "2a", 0, 0, 0], ["Li", "4g", 0, 0.3355, 0], ["Cr", "4h", 0, 0.1668, 0.5], ["Pa", "2d", 0, 0.5, 0.5], ["Se", "4i", 0.2285, 0, 0.7409], ["Se", "8j", 0.2442, 0.1757, 0.2598]]}}, "values": {"formation_energy_eV_per_atom": -1.261, "energy_above_hull_meV_per_atom": 18, "cohesive_energy_eV_per_atom": 4.03, "band_gap_eV": 0.0, "states_at_fermi_level_per_eV_per_atom": 0.27, "unenhanced_sommerfeld_coefficient_mJ_per_K2_per_mol_of_atoms": 0.64, "density_g_per_cm3": 5.59, "volume_Å3_per_atom": 20.55, "magnetic_order": "ferromagnetic", "kind_of_order_is_decided_in_this_method": false, "net_moment_μB_per_formula_unit": 8.0, "formation_energy_with_spin_orbit_eV_per_atom": -1.264, "band_gap_with_spin_orbit_eV": 0.0, "states_at_fermi_level_with_spin_orbit_per_eV_per_atom": 0.29, "dimensions_of_bonding": 3, "is_polar": false, "nearest_neighbours_Å": {"Cr–Se": 2.66, "Li–Se": 2.68, "Pa–Se": 2.79}, "neighbours": {"Li1": "6 Se (2 at 2.68 and 4 at 2.82 Å) [LiSe₆ octahedron, angles 86 to 94°]", "Li2": "6 Se (2 at 2.69 and 4 at 2.82 Å) [LiSe₆ octahedron, angles 86 to 94°]", "Cr": "6 Se (4 at 2.66 and 2 at 2.67 Å) [CrSe₆ octahedron]", "Pa": "6 Se at 2.79 Å [PaSe₆ octahedron]", "Se1": "2 Cr at 2.67 Å, 3 Li (1 at 2.68 and 2 at 2.82 Å) and 1 Pa at 2.79 Å", "Se2": "2 Cr at 2.66 Å, 3 Li (1 at 2.69 and 2 at 2.82 Å) and 1 Pa at 2.79 Å"}, "shortest_distances_of_other_pairs_Å": {"Li–Li": 3.84, "Cr–Cr": 3.84, "Cr–Pa": 3.84, "Li–Pa": 3.9, "Li–Cr": 3.9}, "lowest_mixture_of_other_formulas": [{"formula": "LiCrSe2", "space_group": "P-3m1", "share_of_atoms": 0.547, "formation_energy_eV_per_atom": -1.118, "structure_is_by_analogy": true}, {"formula": "Li2PaSe3", "space_group": "Fddd", "share_of_atoms": 0.34, "formation_energy_eV_per_atom": -1.561, "structure_is_by_analogy": true}, {"formula": "CrPa8Se17", "space_group": "C2/m", "share_of_atoms": 0.087, "formation_energy_eV_per_atom": -1.579, "structure_is_by_analogy": true}, {"formula": "Cr", "share_of_atoms": 0.027}], "energy_above_that_mixture_meV_per_atom": 18}, "notes_on_the_results": {"notes": ["Through its 6 Se, each Li shares edges with 6 Li, 4 Cr and 2 Pa, and corners with 4 Cr and 2 Pa. Through its 6 Se, Cr shares edges with 6 Li, 3 Cr and 3 Pa, and corners with 6 Li. Through its 6 Se, Pa shares edges with 6 Li and 6 Cr, and corners with 6 Li.", "The formation energy is relative to bcc Li, antiferromagnetic bcc Cr, tetragonal Pa and trigonal Se.", "The magnetic order is undecided, since the lowest states are too close to rank with confidence.", "It has no gap, as the valence and conduction bands overlap, by at least 0.28 eV. r²SCAN puts the filled 5f levels of protactinium too high and the empty ones too low, which can close a gap, and then makes its magnetic order unreliable.", "With spin–orbit coupling it has no gap, as the valence and conduction bands, of both spins together, overlap by at least 0.27 eV. Without it there is none, as they overlap by at least 0.28 eV. The two overlaps come from different k-points, so a change in them needn't all be the coupling's."]}, "run_times": {"relaxation_and_ground_state": ["The learned potential PET-OMat, first guess at the structure, which DFT may not use (12 atoms): 10 s on 4 vCPUs (AMD EPYC).", "r²SCAN single point (12 atoms, 36 k-points, spin-polarised): 28 s on 4 vCPUs (Intel Xeon).", "r²SCAN single point, 25 runs (spin-polarised): from 11 s (12 atoms, 192 k-points, light settings) to 1.7 min (24 atoms, 256 k-points) on 16 vCPUs, summing to 16 min.", "r²SCAN relaxation, 2 runs (spin-polarised): 41 s (12 atoms, 180 k-points, 6 steps) and 2.2 min (24 atoms, 105 k-points, 7 steps) on 16 vCPUs (Intel Xeon).", "r²SCAN single point with band energies, 4 runs (12 atoms, 8×8×8 k-mesh, spin-polarised): from 35 s to 95 s (both of those: bands at 33 k-points) on 16 vCPUs (Intel Xeon), summing to 4.8 min.", "r²SCAN single point with density of states (12 atoms, 100 k-points, 800-point k-mesh for the density of states, spin-polarised): 35 s on 16 vCPUs (Intel Xeon).", "r²SCAN+SOC single point with density of states (12 atoms, 100 k-points, 800-point k-mesh for the density of states): 2.5 min on 16 vCPUs (Intel Xeon).", "r²SCAN+SOC single point with band energies (12 atoms, 100 k-points, bands at 21 k-points): 21 s on 16 vCPUs (AMD EPYC).", "Together these used 7.4 vCPU-hours."]}}